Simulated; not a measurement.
{"film": "RhAl", "face": "RhAl(110)", "precursor": "Rh(acac)(CO)2", "co_reactants": ["Al(CH3CH(CH2)CH3)3"], "abbreviations": {"CH3CH(CH2)CH3": "isobutyl, C4H9", "Hacac": "acetylacetone (enol), C5H8O2", "acac": "acetylacetonate, C5H7O2"}, "about": "A calculated cycle of thermal atomic layer deposition (ALD), in growth on one face of the film itself, so it says nothing of nucleation on another material. Its values are calculated, and use a measurement only where they say so. The precursor and the process may never have been tried, and volatility wasn't calculated. * marks an adsorbed species, (g) a gas and (s) a solid. Formulas show which atoms are joined, and no multiple bonds.", "caveat": "In rev-vdW-DF2's tests of this slab with Cl, CO and an adatom, a finer k-mesh than the energies' moved an energy of adsorption by up to 0.04 eV (2.3%), a wider cell (where the site was the same) by 0.009 eV (0.5%), and more held layers by 0.06 eV (3.7%), where the percentages are of those energies' mean size.", "series": ["Thermal ALD on RhAl(110) with Al(CH3CH(CH2)CH3)3, in which the metal's precursor changes", "Thermal ALD on RhAl(110) from Rh(acac)(CO)2, in which the co-reactant changes", "Thermal ALD from Rh(acac)(CO)2 and Al(CH3CH(CH2)CH3)3, in which the film or its face changes"], "conditions": "Rh(acac)(CO)2 at 10 Pa for 2 s, then Al(CH3CH(CH2)CH3)3 at 100 Pa for 10 s, each followed by 5 s in vacuum.", "method": {"slab": "The slab was cut from the crystal at rev-vdW-DF2's lattice (a = 2.990 Å), and is 6.4 Å thick, with its lowest 50% of atoms held and Al and Rh outermost. In rev-vdW-DF2 it had the lowest surface energy of 8 endings of 5 low-index faces that aren't polar, each in its smallest cell, at chemical potentials midway between those of the film's equilibria with its two neighbouring solids.", "dft": "Plane-wave PAW DFT in our DFT code. Each adsorbed fragment and each step was calculated alone on a slab about 11 to 14 Å wide. Learned potentials proposed poses and paths, and rev-vdW-DF2 gave the structures and the adsorbates' harmonic vibrations. r²SCAN+rVV10, optB88-vdW and RPBE are single points on those. optB88-vdW is close kin to rev-vdW-DF2, so their agreement shows little. RPBE has no dispersion, and can leave a molecule unbound on those structures, which acts as a false barrier to its landing, so its kinetics means little for bulky precursors.", "network": "The steps were listed by rule: the loss of each ligand, the scissions of small fragments, chosen transfers of H and of ligands, and the ways to volatile products. A step outside that list may be faster. A metal complex or silane that any of our cycles doses is taken only in the pose in which it lands, even where a step makes it on the face. Some have a form that is lower by 0.2 to about 2 eV, so such a step can be far too slow. A larger ligand breaks down only by the one or two routes that a rough search with the learned potential PET-MAD found easiest, and takes H in one order. That choice matters: for one Ru precursor, adding other cycles' carbon fragments cut the growth 7 to 600 times, and the precursor's own deposition thousands of times. The co-reactant by itself runs on all this cycle's steps, which depend on the precursor's ligands, so its own deposit, and whether growth counts as self-limited, can differ greatly between cycles on one face.", "rates": "Harmonic transition-state theory, on the adsorbates' own modes less a saddle's lowest, with those under 50 cm⁻¹ raised to that, and ideal gases with their full entropy. There's no tunnelling, and equivalent paths count once. Diffusion and a molecule's landing in its adsorbed state are assumed to have no barrier. An atom joins or leaves a solid, with no barrier, as a bare adatom. On a flat face a lone one usually lies well above the solid, so the last ligand may leave more easily at a real step or island. A metal atom can also do so with one of the face's O, as at a kink, and in a further run with one halogen. Either can give etching, which may or may not be real. Where DFT's layers of a compound film's own elements, or of Al or Zn, gather into islands, atoms also pass straight between those and the solids, which can speed etching as well as growth, though a step's values are a lone adatom's. Other atoms first have to leave theirs.", "simulation": "Our own mean-field rate equations, with 15 sites a nm² and nothing fitted to measurements, ran from the clean face for up to 100 cycles. Residues can go on building up for thousands, so even a growth that isn't marked as still changing may later fall, or stop. By-products never return, one with a metal, Si or B but no C or H leaves no faster than its vapour pressure in that functional allows (where it isn't also a reactant, and the calculated solids and 100 Pa of O2 can make it up; RPBE's is often many powers of ten above the others', and can give false etching), and the face keeps its structure. In a cycle, residues stay on top and block the face, and a solid that their chemical potentials favour is only noted. The precursor was also run by itself, on the steps that all its cycles on this face share, and once more with its metal's carbides, nitrides, oxides and phosphides free to grow and one atomic layer of the film within reach. Any carbon of its own can also become graphite, with no barrier, in a third such run, and in no other. In those three its own O, and its N except on a nitride, are crowded as its other fragments are. No other solid has a surface of its own, so the model can miss the growth of an oxide that ends a real window. The cycles ended sooner only where they repeated exactly, or were very slow to integrate. Any others are marked as still changing if their deposit varied by over 5% plus 0.005 atoms a nm² in the last 30, unless they swing. A swing's mean can depend on the time steps. The metal and each calculated compound of the film's two elements can grow, with no barrier to nucleation or to mixing, though a bare metal atom reaches a compound only through its pure solid, and one atomic layer of the earlier film can react in each cycle, or in the whole of a reactant's run by itself. Many windows rest on that depth. Bare foreign adatoms that are under 1e-20 a site name no solid, unless the face also holds islands of them, or bare carbon chains.", "crowding": "A fragment's binding weakens as in DFT's layers of it, or of one with the same two or more atoms other than H, and steeply beyond the densest, which a small cell can make too sharp for a large ligand. Any other, and NH3, is raised by the layer's spreading pressure times its van der Waals footprint, and if it's volatile by at most its binding. Any attraction in DFT's layers is left out, unless single atoms gather into islands. A gas with a calculated vapour pressure counts as volatile above 1e-4 Pa, a sharp switch that can itself start or stop the growth. Only this cycle's own layers lend their curves, so another cycle on this face may crowd the same fragment differently. A molecule that may lie on top of the layer takes almost no room, so one that evaporates slowly can pile up past a layer. A metal complex's saddle is raised as its reactants are, and any other by the mean of its two sides. There are no hydrogen bonds between unlike species, so NH3 and H2O are hindered too much. In 5678 of our rev-vdW-DF2 calculations of a fragment or a saddle in a layer of another, made after this rule was chosen, the mean rise was 0.52 eV, and 0.80 eV by this rule, whose mean error was 0.50 eV (77% of the rises' mean size). 40% of those layers were of O, CO, Cl or F, and 75% on pure metals. A full layer can jam, since a step's products need their whole size in it, which can give a false lack of growth. Growth can be very sensitive to those sizes: making one residue 7% smaller cut one cycle's a hundredfold, and giving fragments that differ only in H their own sizes, in place of one, moved some onsets by over 200 K, in several functionals alike. The model also assumes that H crowds only H, that bare metal atoms crowd only each other, that a co-reactant's own O, N, halogen, Si, B, Al or Zn species crowd only each other (but for O beside a halide or oxide precursor), and that all the rest crowd each other. In DFT's layers those groups do crowd each other. The assumption stands in for a real layer's defects and for reactions on top of it, so the groups' amounts can add up to more than a real face holds. One further run has a single group. Where a layer was calculated in two cells, and its lone fragment binds more strongly in the wider one than in the narrower, that gain is left out, as is any smaller repulsion."}, "checks_against_measurements": ["This model missed our pass mark against published processes (70% of each outcome right, and temperatures within 50 K, better than guessing their median and 75% in order). So did an earlier version, whose cases guided its changes. It ran at its own doses, on flat faces, and is fitted to no case, but wasn't built blind to any. Growth counted, self-limited or not, at any temperature that the paper tried, unless one foreign solid stayed favoured. The figures are rev-vdW-DF2's. Its new cases are too few for a pass. Of 6 processes that grew the metal, it grew it in 3, but all of those are just old cases with one more dose. In 6 that grew an oxide or a nitride, it grew no metal, but nothing else either. For 7 precursors, its temperatures of decomposition were a mean 219 K from the published ones (42% of the absolute temperature; +162 K with its sign), or 120 K (23%; +40 K) if their carbon can become graphite, against 85 K for guessing their median. Many of the published ones are only upper bounds, and one is disputed. On the old cases, which are no test of the changes, it grew the metal in 19 of the 24 that did (RPBE in 4, and rev-vdW-DF2 in 2 if every adsorbate crowds every other), and wrongly in 3 of the 11 that didn't. It was off by 78 K (16%; +58 K) in 18 lowest reported temperatures of growth, against 47 K for guessing, and by 267 K (50%; +255 K) in 8 of decomposition, or 126 K (24%; +37 K) with graphite, against 86 K. Temperatures outside 50 to 650 °C count as those ends, and without graphite 9 of the 15 precursors didn't decompose below 650 °C. Most of the processes that grew the metal burn the ligands of Ru, Rh or Ir, and none confirms the model's growth from a chloride, or of a silicide or an aluminide.", "Against the tabulated enthalpies of 26 whole reactions of 12 precursors (halides, carbonyls and RuO₄), for each molecule of precursor, the mean absolute error was 1.57 eV (47% of the mean size) in rev-vdW-DF2, 1.59 (47%) in r²SCAN+rVV10, 1.94 (57%) in optB88-vdW and 1.76 (52%) in RPBE. Every one was too far uphill in every method, so the methods' spread doesn't show this error. VASP repeated three of them in all but RPBE, and was a further 0.05 to 0.36 eV uphill (2% to 13% of the error). In rev-vdW-DF2, 93 differences between them of over 0.3 eV (5.1 on average) were 15% off, and 95% had the right sign. So rev-vdW-DF2 missed our pass mark (0.5 eV and 15%). For 3 that burn two precursors' ligands, the mean absolute error was 5.53 eV (8.9% of the mean size) in rev-vdW-DF2, 4.46 (7.1%) in r²SCAN+rVV10, 5.67 (9.1%) in optB88-vdW and 4.88 (7.8%) in RPBE. So rev-vdW-DF2 missed our pass mark (the same).", "Against 15 barriers of small molecules on Ru, Rh, Ir and NiAl, derived from measurements (three are those of functionals that match molecular beams, one of them RPBE), the mean absolute error was 0.41 eV (46% of the mean size) in rev-vdW-DF2, 0.50 (55%) in r²SCAN+rVV10, 0.35 (39%) in optB88-vdW and 0.16 (18%) in RPBE. On average rev-vdW-DF2 put the 7 from the gas 0.56 eV (77%) too low, the 5 splittings on the surface 0.29 eV (31%) too low and the 3 recombinations 0.28 eV (22%) too high. In rev-vdW-DF2, 29 differences between them of over 0.2 eV (0.87 on average) were 58% off, and 86% had the right sign. So rev-vdW-DF2 missed our pass mark (0.2 eV and 25%, with differences under 50% off and 85% right in sign). RPBE met it. Trends between faces are barely tested. No measured case had a halogen, a precursor or a large ligand, or was on Mo or a silicide.", "Against 9 binding energies of H, O and small molecules on Ru, Rh and Ir, derived from measurements, the mean absolute error was 0.33 eV (29% of the mean size) in rev-vdW-DF2, 0.49 (43%) in r²SCAN+rVV10, 0.33 (29%) in optB88-vdW and 0.29 (25%) in RPBE. In rev-vdW-DF2, all of them were too strong. RPBE's error is mostly that of NH₃ and two alkanes, which it binds too weakly or not at all. In rev-vdW-DF2, 7 differences between them of over 0.2 eV (0.61 on average) were 25% off, and 100% had the right sign. So rev-vdW-DF2 missed our pass mark (0.2 eV and 25%, with differences under 50% off and 85% right in sign). Trends between faces are barely tested. No measured case had a halogen, a precursor or a large ligand, or was on Mo or a compound."], "this_network": {"fragments": 84, "steps": {"with a saddle": 114, "with no saddle on their lowest proposed path": 2, "with an estimated top": 2}, "layers": 14}, "how_steps_are_given": "Each functional's list is the reaction energy and the barrier (electronic, in eV), and log10 of the rate constant per second at 200, 300 and 400 °C. All are for the bare face, and count from reactants that lie apart, so crowding changes them. A rate is the constant times each reactant's coverage, and a landing's is for one site at its dose's pressure. The bonds and the prefactor are rev-vdW-DF2's, and the prefactor goes with the electronic barrier at 300 °C. The lists of fastest steps rank only scissions, chosen transfers and desorption, and not additions or most other reverse steps, which may be faster.", "cycle": {"simulation": "rev-vdW-DF2's at 400 °C", "outcome": "no growth of RhAl, with solid Al2O3 favoured; the co-reactant by itself, from the clean face, goes on depositing its own metal", "route": "A closed route for one unit of film, which doesn't run at any useful rate. It's pieced together from the commonest steps in any of that simulation's cycles, with a preference for taking up a co-reactant and for ordinary by-products.", "net": {"reaction": "Al(CH3CH(CH2)CH3)3(g) + Rh(acac)(CO)2(g) → RhAl(s) + CH3CCC(CH3)O(g) + 3 CH3C(CH2)CH3(g) + 2 CO(g) + H2(g) + H2O(g)", "electronic energy, and free energy at 200, 300 and 400 °C with each gas at 1 bar, in eV": {"rev-vdW-DF2": [3.17, -1.83, -2.75, -3.68], "r²SCAN+rVV10": [3.49, -1.51, -2.44, -3.36], "optB88-vdW": [3.33, -1.67, -2.6, -3.52], "RPBE": [2.17, -2.83, -3.76, -4.68]}, "agreement": "The functionals agree on the sign at 300 °C, where they differ by up to 1.32 eV, or 46% of its mean size.", "by_other_methods": {"about": "Enthalpy at 298 K, partly from measurement. The gases and the solid's free atoms are in each method, in Gaussians, with rev-vdW-DF2's vibrations. The atoms condense by their elements' measured enthalpies of sublimation (CRC Handbook, 2000), and a compound forms from its elements in rev-vdW-DF2. It has no spin–orbit coupling, whose lowering of a heavy atom would put deposition further downhill. No rate or simulation uses it. Against the tabulated enthalpies of 12 reductions of gaseous halides and oxides by H₂, the mean absolute error was 0.46 eV (20% of the mean size) in ωB97M-V, 0.55 (23%) in ωB97M(2) and 0.35 (15%) in CCSD(T). So ωB97M-V missed our pass mark (0.5 eV and 15%). On the 26 reactions by which the slabs' methods were checked, the mean absolute error was 0.72 eV (21% of the mean size) in ωB97M-V, 0.85 (25%) in ωB97M(2) and 0.32 (9.4%) in CCSD(T). On the 3 that burn ligands, the mean absolute error was 1.68 eV (2.7% of the mean size) in ωB97M-V, 1.68 (2.7%) in ωB97M(2) and 0.32 (2.1%) in CCSD(T) (on the 1 that gave a value). No scored case had Rh or Ir.", "enthalpy_at_25_°C_eV": {"CCSD(T)": 1.93, "ωB97M-V": 1.85, "ωB97M(2)": 2.37}}}, "doses": [{"dose": "Rh(acac)(CO)2", "sum": "Rh(acac)(CO)2(g) + Al* → RhAl(s) + CH3CCC(CH3)O(g) + 2 CO(g) + 1/2 H2(g) + O*", "steps": [{"step": "Rh(acac)(CO)2(g) → Rh(acac)(CO)2*", "rev-vdW-DF2": [-2.77, 0.0, 3.7, 3.7, 3.6], "r²SCAN+rVV10": [-3.21, 0.0, 3.7, 3.7, 3.6], "optB88-vdW": [-2.69, 0.0, 3.7, 3.7, 3.6], "RPBE": [-0.36, 0.0, 0.3, -0.3, -0.7]}, {"step": "Rh(acac)(CO)2* → Rh(CH3C(O)CC(CH3)O)(CO)2* + H*", "note": "In DFT further bonds parted beyond its top.", "rev-vdW-DF2": [-0.35, 0.33, 11.8, 12.2, 12.5], "r²SCAN+rVV10": [-0.24, 0.48, 10.2, 10.9, 11.4], "optB88-vdW": [-0.42, 0.29, 12.3, 12.6, 12.9], "RPBE": [-0.67, 0.02, 13.0, 13.1, 13.1], "bonds_at_the_saddle": "C–H 1.54 Å", "log10_prefactor": 15.1}, {"step": "Rh(CH3C(O)CC(CH3)O)(CO)2* → Rh(CO)2* + CH3C(O)CC(CH3)O*", "rev-vdW-DF2": [-0.54, 0.06, 11.6, 11.7, 11.8], "r²SCAN+rVV10": [-0.61, 0.06, 11.6, 11.7, 11.8], "optB88-vdW": [-0.47, 0.04, 11.8, 11.9, 11.9], "RPBE": [-0.51, 0.06, 11.6, 11.7, 11.8], "bonds_at_the_saddle": "Rh–C 2.31 Å", "log10_prefactor": 12.2}, {"step": "CH3C(O)CC(CH3)O* → CH3CCC(CH3)O* + O*", "rev-vdW-DF2": [-0.23, 0.72, 5.1, 6.3, 7.2], "r²SCAN+rVV10": [-0.25, 0.76, 4.7, 6.1, 7.0], "optB88-vdW": [-0.29, 0.68, 5.6, 6.8, 7.6], "RPBE": [-0.08, 1.01, 2.0, 3.8, 5.1], "bonds_at_the_saddle": "C–O 1.73 Å", "log10_prefactor": 12.7}, {"step": "CH3CCC(CH3)O* → CH3CCC(CH3)O(g)", "rev-vdW-DF2": [2.81, 2.81, -9.7, -4.6, -1.1], "r²SCAN+rVV10": [3.04, 3.04, -12.2, -6.7, -2.8], "optB88-vdW": [2.76, 2.76, -9.3, -4.2, -0.7], "RPBE": [1.44, 1.44, 4.8, 7.4, 9.1], "log10_prefactor": 20.1}, {"step": "Rh(CO)2* → Rh(CO)* + CO*", "rev-vdW-DF2": [0.37, 0.65, 6.3, 7.5, 8.4], "r²SCAN+rVV10": [0.34, 0.61, 6.8, 8.0, 8.8], "optB88-vdW": [0.32, 0.63, 6.5, 7.7, 8.5], "RPBE": [0.16, 0.62, 6.7, 7.8, 8.6], "bonds_at_the_saddle": "Rh–C 2.63 Å", "log10_prefactor": 13.3}, {"step": "Rh(CO)* → Rh* + CO*", "rev-vdW-DF2": [0.17, 0.42, 8.1, 8.8, 9.4], "r²SCAN+rVV10": [0.16, 0.38, 8.6, 9.2, 9.7], "optB88-vdW": [0.18, 0.46, 7.7, 8.5, 9.1], "RPBE": [0.15, 0.56, 6.6, 7.6, 8.4], "bonds_at_the_saddle": "Rh–C 2.50 Å", "log10_prefactor": 12.6}, {"step": "CO* → CO(g)", "times": "2", "rev-vdW-DF2": [1.88, 1.88, -3.6, -0.3, 2.0], "r²SCAN+rVV10": [2.06, 2.06, -5.5, -1.9, 0.7], "optB88-vdW": [1.81, 1.81, -2.9, 0.3, 2.5], "RPBE": [1.52, 1.52, 0.2, 2.9, 4.7], "log10_prefactor": 16.3}, {"step": "2 H* → H2*", "times": "1/2", "rev-vdW-DF2": [0.47, 0.48, 7.8, 8.9, 9.7], "r²SCAN+rVV10": [0.49, 0.49, 7.6, 8.8, 9.6], "optB88-vdW": [0.45, 0.48, 8.0, 9.1, 9.9], "RPBE": [0.43, 0.45, 8.3, 9.3, 10.0], "bonds_at_the_saddle": "H–H 1.18 Å", "log10_prefactor": 13.2}, {"step": "H2* → H2(g)", "times": "1/2", "rev-vdW-DF2": [0.52, 0.52, 9.4, 10.3, 10.9], "r²SCAN+rVV10": [0.71, 0.71, 7.3, 8.5, 9.4], "optB88-vdW": [0.41, 0.41, 10.5, 11.2, 11.6], "RPBE": [0.3, 0.3, 11.7, 12.1, 12.5], "log10_prefactor": 14.8}, {"step": "Rh* → Rh(s)", "reaction_energy_eV": {"rev-vdW-DF2": -1.04, "r²SCAN+rVV10": -1.07, "optB88-vdW": -0.93, "RPBE": -0.76}}, {"step": "Rh(s) + Al* → RhAl(s)", "reaction_energy_eV": {"rev-vdW-DF2": -1.54, "r²SCAN+rVV10": -1.76, "optB88-vdW": -1.51, "RPBE": -1.76}}]}, {"dose": "Al(CH3CH(CH2)CH3)3", "sum": "Al(CH3CH(CH2)CH3)3(g) + O* → Al* + 3 CH3C(CH2)CH3(g) + 1/2 H2(g) + H2O(g)", "steps": [{"step": "Al(CH3CH(CH2)CH3)3(g) → Al(CH3CH(CH2)CH3)3*", "rev-vdW-DF2": [-1.73, 0.0, 4.8, 4.7, 4.7], "r²SCAN+rVV10": [-2.06, 0.0, 4.8, 4.7, 4.7], "optB88-vdW": [-1.77, 0.0, 4.8, 4.7, 4.7], "RPBE": [0.54, 0.54, -6.9, -5.9, -5.1]}, {"step": "Al(CH3CH(CH2)CH3)3* → Al(CH3CH(CH2)CH3)2* + CH3CH(CH2)CH3*", "note": "Its lowest proposed path had no saddle. Any further barrier is the height of a pose on that path over the lowest one.", "rev-vdW-DF2": [-0.66, 0.0, 13.0, 13.1, 13.1], "r²SCAN+rVV10": [-0.63, 0.0, 13.0, 13.1, 13.1], "optB88-vdW": [-0.67, 0.0, 13.0, 13.1, 13.1], "RPBE": [-0.79, 0.0, 13.0, 13.1, 13.1], "log10_prefactor": 13.1}, {"step": "Al(CH3CH(CH2)CH3)2* → Al(CH3CH(CH2)CH3)* + CH3CH(CH2)CH3*", "rev-vdW-DF2": [0.01, 0.39, 8.2, 9.0, 9.5], "r²SCAN+rVV10": [0.01, 0.38, 8.4, 9.1, 9.6], "optB88-vdW": [0.12, 0.46, 7.5, 8.4, 9.0], "RPBE": [-0.33, 0.3, 9.2, 9.8, 10.2], "bonds_at_the_saddle": "Al–C 2.69 Å", "log10_prefactor": 12.4}, {"step": "Al(CH3CH(CH2)CH3)* → Al* + CH3CH(CH2)CH3*", "rev-vdW-DF2": [0.83, 1.38, -2.0, 0.5, 2.2], "r²SCAN+rVV10": [0.92, 1.47, -3.0, -0.3, 1.5], "optB88-vdW": [0.89, 1.41, -2.3, 0.2, 2.0], "RPBE": [1.3, 1.87, -7.1, -3.8, -1.4], "bonds_at_the_saddle": "Al–C 2.64 Å", "log10_prefactor": 12.6}, {"step": "CH3CH(CH2)CH3* → CH3C(CH2)CH3* + H*", "times": "3", "rev-vdW-DF2": [-0.41, 0.45, 8.9, 9.6, 10.0], "r²SCAN+rVV10": [-0.52, 0.41, 9.3, 9.9, 10.3], "optB88-vdW": [-0.32, 0.54, 7.9, 8.7, 9.3], "RPBE": [-0.17, 0.62, 7.1, 8.1, 8.8], "bonds_at_the_saddle": "C–H 1.39 Å", "log10_prefactor": 13.5}, {"step": "CH3C(CH2)CH3* → CH3C(CH2)CH3(g)", "times": "3", "rev-vdW-DF2": [0.93, 0.93, 8.1, 9.6, 10.7], "r²SCAN+rVV10": [1.1, 1.1, 6.3, 8.1, 9.5], "optB88-vdW": [0.89, 0.89, 8.5, 10.0, 11.0], "RPBE": [-0.1, 0.0, 13.0, 13.1, 13.1], "log10_prefactor": 17.8}, {"step": "2 H* → H2*", "times": "1/2", "values": "as above"}, {"step": "H2* → H2(g)", "times": "1/2", "values": "as above"}, {"step": "H* + O* → OH*", "times": "2", "rev-vdW-DF2": [0.38, 1.21, 0.5, 2.8, 4.3], "r²SCAN+rVV10": [0.43, 1.32, -0.6, 1.8, 3.5], "optB88-vdW": [0.4, 1.25, 0.2, 2.5, 4.1], "RPBE": [0.31, 1.19, 0.8, 3.0, 4.5], "bonds_at_the_saddle": "O–H 1.29 Å", "log10_prefactor": 13.4}, {"step": "2 OH* → H2O* + O*", "rev-vdW-DF2": [0.27, 0.58, 7.2, 8.1, 8.8], "r²SCAN+rVV10": [0.33, 0.67, 6.2, 7.3, 8.1], "optB88-vdW": [0.24, 0.57, 7.3, 8.2, 8.8], "RPBE": [0.06, 0.47, 8.4, 9.1, 9.6], "bonds_at_the_saddle": "O–H 1.19 Å, H–O 1.27 Å", "log10_prefactor": 13.2}, {"step": "H2O* → H2O(g)", "rev-vdW-DF2": [0.53, 0.53, 10.1, 10.9, 11.4], "r²SCAN+rVV10": [0.6, 0.6, 9.4, 10.3, 10.9], "optB88-vdW": [0.55, 0.55, 9.9, 10.7, 11.3], "RPBE": [0.17, 0.17, 13.0, 13.1, 13.1], "log10_prefactor": 15.5}]}]}, "competing_reactions": {"fastest_steps_of_each_reactant_and_ligand": {"Rh(acac)(CO)2*": [{"step": "Rh(acac)(CO)2* → Rh(CH3C(O)CC(CH3)O)(CO)2* + H*", "values": "as above"}, {"step": "Rh(acac)(CO)2* → Rh(CO)2* + acac*", "rev-vdW-DF2": [-0.73, 0.41, 9.6, 10.4, 11.0], "r²SCAN+rVV10": [-0.65, 0.47, 9.0, 9.9, 10.6], "optB88-vdW": [-0.74, 0.24, 11.4, 11.9, 12.3], "RPBE": [-0.79, 0.15, 12.3, 12.7, 12.9], "bonds_at_the_saddle": "Rh–C 3.02 Å", "log10_prefactor": 14.0}, {"step": "Rh(acac)(CO)2* → Rh(acac)(CO)* + CO*", "rev-vdW-DF2": [-0.64, 0.51, 8.6, 9.6, 10.3], "r²SCAN+rVV10": [-0.69, 0.55, 8.2, 9.2, 10.0], "optB88-vdW": [-0.7, 0.46, 9.2, 10.1, 10.7], "RPBE": [-1.01, 0.13, 12.6, 12.9, 13.1], "bonds_at_the_saddle": "Rh–C 3.13 Å", "log10_prefactor": 14.1}, {"step": "Rh(acac)(CO)2* → Rh(acac)(CO)2(g)", "rev-vdW-DF2": [2.77, 2.77, -9.3, -4.2, -0.6], "r²SCAN+rVV10": [3.21, 3.21, -14.0, -8.0, -3.9], "optB88-vdW": [2.69, 2.69, -8.5, -3.5, 0.0], "RPBE": [0.36, 0.36, 13.0, 13.1, 13.1], "log10_prefactor": 20.2}], "Al(CH3CH(CH2)CH3)3*": [{"step": "Al(CH3CH(CH2)CH3)3* → Al(CH3CH(CH2)CH3)2* + CH3CH(CH2)CH3*", "values": "as above"}, {"step": "Al(CH3CH(CH2)CH3)3* → Al(CH3CH(CH2)CH3)3(g)", "rev-vdW-DF2": [1.73, 1.73, 0.5, 3.8, 6.0], "r²SCAN+rVV10": [2.06, 2.06, -3.0, 0.8, 3.5], "optB88-vdW": [1.77, 1.77, 0.0, 3.4, 5.7], "RPBE": [-0.54, 0.0, 13.0, 13.1, 13.1], "log10_prefactor": 18.9}], "acac*": [{"step": "acac* → CH3C(O)CC(CH3)O* + H*", "rev-vdW-DF2": [-0.16, 0.47, 10.0, 10.7, 11.2], "r²SCAN+rVV10": [-0.21, 0.5, 9.7, 10.4, 11.0], "optB88-vdW": [-0.14, 0.45, 10.2, 10.9, 11.4], "RPBE": [-0.39, 0.05, 13.0, 13.1, 13.1], "bonds_at_the_saddle": "C–H 1.57 Å", "log10_prefactor": 14.9}, {"step": "acac* → CH3CCHC(CH3)O* + O*", "rev-vdW-DF2": [-0.1, 0.39, 9.0, 9.7, 10.1], "r²SCAN+rVV10": [-0.17, 0.42, 8.7, 9.4, 9.9], "optB88-vdW": [-0.17, 0.31, 9.9, 10.4, 10.7], "RPBE": [-0.15, 0.47, 8.2, 9.0, 9.5], "bonds_at_the_saddle": "C–O 1.95 Å", "log10_prefactor": 13.1}, {"step": "acac* → CH3C(CH)O* + CH3CO*", "rev-vdW-DF2": [0.08, 0.65, 6.8, 8.0, 8.8], "r²SCAN+rVV10": [-0.03, 0.63, 7.0, 8.2, 9.0], "optB88-vdW": [0.06, 0.62, 7.2, 8.3, 9.0], "RPBE": [-0.17, 0.47, 8.7, 9.5, 10.1], "bonds_at_the_saddle": "C–C 2.08 Å", "log10_prefactor": 13.7}], "CO*": [{"step": "CO* → CO(g)", "values": "as above"}, {"step": "CO* → C* + O*", "rev-vdW-DF2": [1.41, 2.69, -16.0, -11.1, -7.7], "r²SCAN+rVV10": [1.41, 2.88, -17.9, -12.7, -9.0], "optB88-vdW": [1.26, 2.67, -15.8, -10.9, -7.5], "RPBE": [1.98, 3.08, -20.1, -14.5, -10.6], "bonds_at_the_saddle": "C–O 1.78 Å", "log10_prefactor": 12.6}], "CH3CH(CH2)CH3*": [{"step": "CH3CH(CH2)CH3* → CH3C(CH2)CH3* + H*", "values": "as above"}]}, "the_precursor_alone": {"about": "One dose and purge of the precursor on the clean face at 400 °C, in rev-vdW-DF2's simulation.", "gases_given_off_less_taken_up_per_nm2": {"CO(g)": 15, "Rh(acac)(CO)2(g)": -7.7, "CH3CCC(CH3)O(g)": 7.0, "H2(g)": 5.4, "CH3CCH(g)": 0.042, "C2H2(g)": 0.01, "CH3CHO(g)": 0.0051}, "left_on_each_nm2": {"O*": 8.3, "CCCHCC*": 0.63, "Rh*": 0.52}, "one_of_its_routes": "Rh(acac)(CO)2(g) → Rh(s) + CH3CCC(CH3)O(g) + 2 CO(g) + 1/2 H2(g) + O*", "steps": [{"step": "Rh(acac)(CO)2(g) → Rh(acac)(CO)2*", "values": "as above"}, {"step": "Rh(acac)(CO)2* → Rh(CH3C(O)CC(CH3)O)(CO)2* + H*", "values": "as above"}, {"step": "Rh(CH3C(O)CC(CH3)O)(CO)2* → Rh(CO)2* + CH3C(O)CC(CH3)O*", "values": "as above"}, {"step": "CH3C(O)CC(CH3)O* → CH3CCC(CH3)O* + O*", "values": "as above"}, {"step": "CH3CCC(CH3)O* → CH3CCC(CH3)O(g)", "values": "as above"}, {"step": "Rh(CO)2* → Rh(CO)* + CO*", "values": "as above"}, {"step": "Rh(CO)* → Rh* + CO*", "values": "as above"}, {"step": "CO* → CO(g)", "times": "2", "values": "as above"}, {"step": "2 H* → H2*", "times": "1/2", "values": "as above"}, {"step": "H2* → H2(g)", "times": "1/2", "values": "as above"}, {"step": "Rh* → Rh(s)", "values": "as above"}]}, "by_thermodynamics": {"about": "Each reactant's most favourable overall reaction by itself or with the film, whatever its rate, among the calculated solids and this network's gases, by rev-vdW-DF2's free energy at 300 °C.", "Rh(acac)(CO)2": {"reaction": "8/3 RhAl(s) + Rh(acac)(CO)2(g) → 4/3 Al2O3(s) + 11/3 Rh(s) + 21/4 C(s) + 7/4 CH4(g)", "electronic energy, and free energy at 200, 300 and 400 °C with each gas at 1 bar, in eV": {"rev-vdW-DF2": [-10.55, -10.14, -10.03, -9.92], "r²SCAN+rVV10": [-11.25, -10.84, -10.74, -10.62], "optB88-vdW": [-11.25, -10.84, -10.73, -10.62], "RPBE": [-6.99, -6.58, -6.47, -6.36]}, "agreement": "The functionals agree on the sign at 300 °C, where they differ by up to 4.27 eV, or 45% of its mean size."}, "Al(CH3CH(CH2)CH3)3": {"reaction": "Al(CH3CH(CH2)CH3)3(g) → 1/4 Al4C3(s) + 9/2 C(s) + 27/4 CH4(g)", "electronic energy, and free energy at 200, 300 and 400 °C with each gas at 1 bar, in eV": {"rev-vdW-DF2": [-2.94, -6.81, -7.52, -8.21], "r²SCAN+rVV10": [-3.08, -6.95, -7.65, -8.34], "optB88-vdW": [-2.96, -6.83, -7.54, -8.23], "RPBE": [-3.07, -6.94, -7.64, -8.34]}, "agreement": "The functionals agree on the sign at 300 °C, where they differ by up to 0.13 eV, or 2% of its mean size."}}, "decomposition_in_the_gas": {"method": "Single points in Gaussian bases in our DFT code, on PBE0-D3(BJ) structures, for the single steps that a search with the learned potential OrbMol-v2 found likeliest. Saddles have transition-state theory's rates, and bonds that break without one a ceiling, from rejoining at every collision. The rates are for 10 Pa of the vapour in 100 Pa of N2, and are forward ones alone, so less is lost where the products rejoin. Surfaces, chains and routes of several steps aren't counted, and can be far faster. Against 5 measured rates of silanes' and aluminium alkyls' eliminations at high pressure, the rates were off by a mean factor of 18.1 in ωB97M-V, 19.8 in PBE0-D3(BJ) and 86.0 in r²SCAN-D4. As free-energy barriers, in ωB97M-V, 8 differences between them of over 0.2 eV (0.68 on average) were 29% off, and 100% had the right sign. So ωB97M-V missed our pass mark (tenfold, with differences under 50% off and 85% right in sign). No transition metal's rate was checked, nor the slowing at low pressure. These rates aren't in the simulation.", "Rh(acac)(CO)2": {"no_result": "It isn't given here."}, "Al(CH3CH(CH2)CH3)3": {"fastest_at_400_°C": "Al(CH3CH(CH2)CH3)3 → AlH(CH3CH(CH2)CH3)2 + CH3C(CH2)CH3", "doubts": ["Some of these results are doubtful; see the notes after them."], "log10 of the calculated channels' forward rate per second at 200, 300 and 400 °C": {"ωB97M-V": [1.4, 3.6, 5.1], "PBE0-D3(BJ)": [2.2, 4.3, 5.7], "r²SCAN-D4": [3.6, 5.4, 6.4], "ωB97M(2)": [1.1, 3.3, 4.9], "CCSD(T)": [1.1, 3.3, 4.9]}, "notes_on_the_results": {"doubts": ["This molecule is one of the check's. At 140 °C and high pressure, ωB97M-V's rate for single molecules is 280 times too fast."]}}}}, "simulated_growth": {"about": "Simulated every 25 °C. Growth is the metal's atoms a nm² in the last cycle, and counts from 0.15. It's unlimited, as in chemical vapour deposition, if it's over 30 or if a dose of the precursor by itself still deposits over a quarter as much after 200 to 1,900 s of it, on the shared steps, which lack any traps or routes that this cycle's add. That deposit may then still be changing, by tenfold or more. What one reactant deposits otherwise is named at about that share, and etching is a net loss of the metal. Such rates assume an endless supply of gas. Self-limited growth needn't be saturated, since the cycle may clear the residues that stop a reactant by itself. A window is where growth is self-limited, the metal's share of the deposit is within 9 at.% of the film's, the precursor doesn't go on depositing with its residues, and no foreign solid is named. One is named only if it's favoured at the end of every dose (in unlimited growth, of the precursor's), among the elements and the incomplete set of compounds, nearly all binary, that were calculated. The face also has to hold over one atom a nm² of each of its foreign elements, even if only in whole ligands, so a solid may be favoured within a window too. Of several, the one that gains most for each of its atoms is named, though another may be more stable. All four functionals put every checked deposition from a halide, a carbonyl or RuO4 too far uphill, by about half of its enthalpy's mean size, so a lack of growth, or etching, may be false even where they agree.", "doubt": "The precursor's carbon has no sink in the model's main runs, so any that stays shuts the face, and limits the growth by assumption. A lack of deposition by the precursor alone, or a window's upper end, is therefore no sign that it's stable. In the other limit, if its carbon can also become graphite with no barrier, which may be too easy, the precursor alone still stops up to 650 °C in rev-vdW-DF2. Other residues, or fragments that don't reach bare C, can still shut the face, so that is no sign of stability either. Near or below the simulated amounts of O*, DFT's layers rebuild the face or react, so their saturation is unsure, and a real face may go on reacting.", "rev-vdW-DF2": {"outcomes": {"50 to 175 °C": "no growth of RhAl, with solid Al2O3 favoured", "200 to 550 °C": "no growth of RhAl, with solid Al2O3 favoured; the co-reactant by itself, from the clean face, goes on depositing its own metal", "575 to 650 °C": "no growth of RhAl, with solid C favoured; the co-reactant by itself, from the clean face, goes on depositing its own metal"}, "°C": [100, 150, 200, 250, 300, 350, 400], "Rh in a cycle": [0, 0, 0, 0, 0, 0, 0], "Al in a cycle": [0, 0, 0, 0, 0, 0, 0], "Rh from the precursor alone, with no sink for its carbon": [0.017, 0, 0, 0, 0, 0, 0], "Rh from the precursor alone, if its residues can form solids, and its carbon graphite, with no barrier": [0.017, 0, 0, 0, 0, 0, 0], "atoms from Al(CH3CH(CH2)CH3)3 alone, in one dose after a long exposure of the clean face": [0, 0, 0.36, 7.9, 1.5, 0.7, 0.35], "still_changing_in_the_last_cycle": "75 °C", "earlier_cycles_that_did_grow_where_the_last_doesn't,_if_ten_or_more": {"100 °C": 14}, "C left in broken ligands by its first dose": [5.4, 0.041, 0.087, 0.13, 0.28, 0.78, 3.2], "at_400_°C_where_the_cycles_give_no_growth": {"left_on_each_nm2": {"O*": 8.3, "Al(CH3CH(CH2)CH3)*": 3.2, "Al*": 3.1, "CCCHCC*": 0.63}, "most_limiting_step": "The face is still slowly filling with O, of which the doses remove less than they bring."}}, "r²SCAN+rVV10": {"outcomes": {"50 to 200 °C": "no growth of RhAl, with solid Al2O3 favoured", "225 to 600 °C": "no growth of RhAl, with solid Al2O3 favoured; the co-reactant by itself, from the clean face, goes on depositing its own metal", "625 to 650 °C": "no growth of RhAl, with solid C favoured; the co-reactant by itself, from the clean face, goes on depositing its own metal"}, "°C": [100, 150, 200, 250, 300, 350, 400], "Rh in a cycle": [0, 0.0052, 0, 0, 0, 0, 0], "Al in a cycle": [0, 0, 0, 0, 0, 0, 0], "Rh from the precursor alone, with no sink for its carbon": [0.0072, 0, 0, 0, 0, 0, 0], "Rh from the precursor alone, if its residues can form solids, and its carbon graphite, with no barrier": [0.0072, 0, 0, 0, 0, 0, 0], "atoms from Al(CH3CH(CH2)CH3)3 alone, in one dose after a long exposure of the clean face": [0, 0, 0, 1.0, 15, 7.7, 20], "earlier_cycles_that_did_grow_where_the_last_doesn't,_if_ten_or_more": {"100 °C": 26}, "C left in broken ligands by its first dose": [7.5, 1.1, 0.06, 0.11, 0.3, 0.86, 2.3], "at_400_°C_where_the_cycles_give_no_growth": {"left_on_each_nm2": {"Al*": 9.1, "O*": 8.8, "Al(CH3CH(CH2)CH3)*": 3.2, "CCCHCC*": 0.45}, "most_limiting_step": "The face is still slowly filling with O, of which the doses remove less than they bring."}}, "optB88-vdW": {"outcomes": {"50 to 100 °C": "no growth of RhAl, with solid Al2O3 favoured", "125 to 150 °C": "no growth of RhAl, with solid C favoured", "175 °C": "no growth of RhAl, with solid Al2O3 favoured", "200 to 650 °C": "no growth of RhAl, with solid Al2O3 favoured; the co-reactant by itself, from the clean face, goes on depositing its own metal"}, "°C": [100, 150, 200, 250, 300, 350, 400], "Rh in a cycle": [0, 0, 0, 0, 0, 0, 0], "Al in a cycle": [0, 0, 0, 0, 0, 0, 0], "Rh from the precursor alone, with no sink for its carbon": [0, 0, 0, 0, 0, 0, 0], "Rh from the precursor alone, if its residues can form solids, and its carbon graphite, with no barrier": [0, 0, 0, 0, 0, 0, 0], "atoms from Al(CH3CH(CH2)CH3)3 alone, in one dose after a long exposure of the clean face": [0, 0, 0.17, 3.9, 23, 46, 2.2], "still_changing_in_the_last_cycle": "75 and 550 to 575 °C", "earlier_cycles_that_did_grow_where_the_last_doesn't,_if_ten_or_more": {"75 °C": 43, "100 °C": 10}, "C left in broken ligands by its first dose": [7.1, 0.37, 0.37, 0.39, 0.71, 2.0, 5.4], "at_400_°C_where_the_cycles_give_no_growth": {"left_on_each_nm2": {"O*": 7.2, "Al(CH3CH(CH2)CH3)*": 3.2, "Al*": 1.7, "CCCHCC*": 1.1}, "most_limiting_step": "The face is still slowly filling with C and O, of which the doses remove less than they bring."}}, "RPBE": {"outcomes": {"50 to 650 °C": "no growth of RhAl, with solid Al2O3 favoured"}, "°C": [100, 150, 200, 250, 300, 350, 400], "Rh in a cycle": [0.011, 0.0078, 0.0077, 0.008, 0.0085, 0.0094, 0.01], "Al in a cycle": [0, 0, 0, 0, 0, 0, 0], "Rh from the precursor alone, with no sink for its carbon": [0.022, 0.008, 0.0077, 0.008, 0.0085, 0.0093, 0.01], "Rh from the precursor alone, if its residues can form solids, and its carbon graphite, with no barrier": [0.022, 0.008, 0.0077, 0.008, 0.0085, 0.0093, 0.01], "still_changing_in_the_last_cycle": "100 °C", "C left in broken ligands by its first dose": [2.8, 0, 0, 0, 0, 0, 0], "at_400_°C_where_the_cycles_give_no_growth": {"left_on_each_nm2": {"O*": 5.0, "Rh*": 1.9}, "most_limiting_step": "The face is still slowly filling with O, of which the doses remove less than they bring."}}, "rev-vdW-DF2, if every adsorbate crowds every other": {"50 to 650 °C": "no growth of RhAl, with solid Al2O3 favoured"}}, "one_simulated_cycle": {"about": "Cycle 100 of rev-vdW-DF2's simulation at 400 °C, on each nm². Only the largest amounts are given.", "doses": [{"dose": "Rh(acac)(CO)2", "gases_given_off_less_taken_up": {}, "left_after_its_purge": {"O*": 8.3, "Al(CH3CH(CH2)CH3)*": 3.2, "Al*": 3.1, "CCCHCC*": 0.63}, "change_in_solids": {}}, {"dose": "Al(CH3CH(CH2)CH3)3", "gases_given_off_less_taken_up": {"CH3C(CH2)CH3(g)": 0.033, "H2(g)": 0.016, "Al(CH3CH(CH2)CH3)3(g)": -0.011}, "left_after_its_purge": {"O*": 8.3, "Al(CH3CH(CH2)CH3)*": 3.2, "Al*": 3.1, "CCCHCC*": 0.63}, "change_in_solids": {}}], "atoms_still_piling_up_in_each_cycle": {"Al": 0.011}}, "simulated_window_up_to_400_°C": {"rev-vdW-DF2": "none", "r²SCAN+rVV10": "none", "optB88-vdW": "none", "RPBE": "none", "agreement": "No functional has one.", "rev-vdW-DF2, if every adsorbate crowds every other": "none"}}